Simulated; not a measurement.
{"step": "AlH(CH3)2I* → AlH(CH3)2* + I*", "face": "θ-CuAl₂(101)", "about": "Part of a network of reactions for the thermal atomic layer deposition of CuAl2 on itself. The slab was cut from the crystal at rev-vdW-DF2's lattice (a = 6.044, c = 4.870 Å), and is 6.3 Å thick, with its lowest 42% of atoms held and Al and Cu outermost. In rev-vdW-DF2 its surface energy is 20% above that of the lowest face that was tried, (001), at chemical potentials midway between those of the film's equilibria with its two neighbouring solids. In rev-vdW-DF2's tests of this slab with Cl, CO and an adatom, a finer k-mesh than the energies' moved an energy of adsorption by up to 0.03 eV (2.5%), a wider cell (where the site was the same) by 0.01 eV (1.1%), and more held layers by 0.11 eV (10.4%), where the percentages are of those energies' mean size. By rev-vdW-DF2's static energies this ending would take up more Al even at the film's Al-poor limit, so a lone fragment here binds to a face that would probably be partly covered. The film is taken to be this form of the crystal, though it may grow in another, or be amorphous.", "method": "Plane-wave PAW DFT in our DFT code. rev-vdW-DF2 made the structures and vibrations, from starts that learned potentials proposed, and r²SCAN+rVV10, optB88-vdW and RPBE are single points on those structures. optB88-vdW is close kin to rev-vdW-DF2, so their agreement shows little, and RPBE has no dispersion, so it binds large fragments too weakly. A star marks what is adsorbed. Each fragment is alone in its cell on a clean face, where a film that grows is crowded and rough. Energies are electronic, with no zero-point energy unless they say so. The slab is Al48Cu24, with its lowest 30 atoms held, in a cell of 1.41 nm² by 25 Å, with a dipole correction. Its k-mesh is 2×2 shifted for structures and 3×3 shifted for energies, which are extrapolated from a Gaussian smearing of 0.2 eV. Each energy had a search for lower electronic states. rev-vdW-DF2's also tested for a magnet, and the other methods have spin only where it found one. Wavenumbers are with the slab held still, so by the reduced mass the stretch of a bond to one of its atoms is too low, by up to about half where that atom is much the lighter. Reactants and products are each at their lowest found, and apart, from runs that aren't among those timed here. For a metal complex that any cycle doses, a whole silane, H2, O2, O3 and N2O, that is only among the forms in which it lands from the gas. Atoms count as bonded within 1.22 times the sum of their covalent radii plus 0.1 Å, and hollows of different stacking aren't told apart.", "search": "The learned potential PET-MAD began 18 scans and 40 guesses with the bonds half made, and refined the lowest, which it also tried at 24 other places. Another learned potential climbed from 32 copies of the lowest tops. A second search began from a low pose of AlH(CH3)2I* that DFT had relaxed, and DFT also tried pulling that apart. DFT tried 2 of the lowest paths, and a lower one may exist. Moves between sites and conformers are taken to be faster than the step. One calculator jumped between all these structures, which is the likely cause of any warning on its trajectory's energy.", "known_errors": ["Against 15 barriers of small molecules on Ru, Rh, Ir and NiAl, derived from measurements (three are those of functionals that match molecular beams, one of them RPBE), the mean absolute error was 0.41 eV (46% of the mean size) in rev-vdW-DF2, 0.50 (55%) in r²SCAN+rVV10, 0.35 (39%) in optB88-vdW and 0.16 (18%) in RPBE. On average rev-vdW-DF2 put the 7 from the gas 0.56 eV (77%) too low, the 5 splittings on the surface 0.29 eV (31%) too low and the 3 recombinations 0.28 eV (22%) too high. In rev-vdW-DF2, 29 differences between them of over 0.2 eV (0.87 on average) were 58% off, and 86% had the right sign. So rev-vdW-DF2 missed our pass mark (0.2 eV and 25%, with differences under 50% off and 85% right in sign). RPBE met it. Trends between faces are barely tested. No measured case had a halogen, a precursor or a large ligand, or was on Mo or a silicide.", "In all 26 whole reactions that were checked against tabulated enthalpies (of metal halides, carbonyls and RuO₄), all four methods put the way from the gaseous precursor to the film too far uphill, by a mean 1.6 to 1.9 eV a molecule (47% to 57% of the mean size). Their spread doesn't show this error, and how it's shared among the steps is unknown.", "A random 162 steps were searched again on PET-MAD alone, about three times as hard and from another seed. In rev-vdW-DF2 its top was over 0.1 eV lower (about 14% of a typical barrier) in 24, and that much higher in 11. Only 10 of the lower ones were converged saddles that lead to the products, and those were at most 0.5 eV lower.", "As a test of the program alone, VASP made r²SCAN+rVV10 single points on the same structures for 1099 steps of smaller fragments without spin. Its barriers differed from our DFT code's by a mean 0.004 eV (0.6% of their mean size), and by at most 0.03."], "outcome": "The top is a saddle that was converged on DFT's forces, with a negative curvature along its mode. DFT relaxations from its two sides gave the structures before and after it. Those could stop at 0.05 eV/Å, so either may be a shelf and no true minimum.", "top_above_the_reactants_eV": {"rev-vdW-DF2": 0.35, "r²SCAN+rVV10": 0.56, "optB88-vdW": 0.32, "RPBE": 0.35, "range": "0.24 eV, 61% of their mean size (0.24 eV without RPBE)"}, "reaction_energy_eV": {"rev-vdW-DF2": -0.02, "r²SCAN+rVV10": 0.02, "optB88-vdW": -0.06, "RPBE": -0.08, "range": "0.10 eV, of values near zero (0.08 eV without RPBE)", "signs": "too near zero to tell"}, "rates": {"about": "By transition-state theory, at kT/h over the highest in free energy of the top and the two sides, with no tunnelling, diffusion or count of equivalent paths. Where two fragments meet, a constant is per site, and is to be multiplied by both coverages. The adsorbate's atoms vibrate harmonically on a rigid slab, with imaginary modes and those under 50 cm⁻¹ raised to that, which understates the entropy of what is loosely bound.", "°C": [200, 300, 400], "forward": {"rev-vdW-DF2_zero_point_change_to_the_top_eV": 0.01, "rev-vdW-DF2_prefactor_over_the_top_at_300_°C_per_s": "4.1e+12", "log10_rate_constant_per_s": {"rev-vdW-DF2": [8.8, 9.5, 10.0], "r²SCAN+rVV10": [6.6, 7.7, 8.4], "optB88-vdW": [9.1, 9.7, 10.2], "RPBE": [8.8, 9.5, 9.9], "range": [2.5, 2.0, 1.8], "range_without_RPBE": [2.5, 2.0, 1.8]}}, "backward": {"rev-vdW-DF2_zero_point_change_to_the_top_eV": 0.0, "rev-vdW-DF2_prefactor_over_the_top_at_300_°C_per_s": "2.4e+12", "log10_rate_constant_per_s": {"rev-vdW-DF2": [8.4, 9.1, 9.6], "r²SCAN+rVV10": [6.7, 7.7, 8.4], "optB88-vdW": [8.3, 9.1, 9.6], "RPBE": [7.8, 8.6, 9.2], "range": [1.7, 1.4, 1.2], "range_without_RPBE": [1.7, 1.4, 1.2]}}}, "in_rev-vdW-DF2": {"apart": {"AlH(CH3)2I*": "Al to 1 Al and 1 Cu; H to 1 Al and 1 Cu; I to 1 Al and 1 Cu", "AlH(CH3)2*": "Al to 1 Al and 1 Cu; H to 1 Al", "I*": "I to 1 Al and 1 Cu"}, "along_the_path": {"before": {"eV_against_the_top_on_the_structures_mesh": -0.07, "parting_Al1–I11_Å": 2.79, "bonded": "Al to 1 Cu; H to 1 Al and 1 Cu; I to 1 Al"}, "top": {"eV_against_the_top_on_the_structures_mesh": 0.0, "parting_Al1–I11_Å": 3.37, "bonded": "Al to 1 Al and 1 Cu; H to 1 Al and 1 Cu; I to 1 Al"}, "after": {"eV_against_the_top_on_the_structures_mesh": -0.19, "parting_Al1–I11_Å": 4.67, "bonded": "Al to 1 Al and 1 Cu; H to 1 Al and 1 Cu; I to 1 Al and 1 Cu"}}, "at_the_top": {"bonds_to_the_slab_Å": {"Al1–Cu(s)": [2.54], "Al1–Al(s)": [3.07], "H10–Cu(s)": [1.61], "H10–Al(s)": [1.97], "I11–Al(s)": [2.66]}, "own_bonds_Å": {"Al1–C2": 1.96, "Al1–C6": 1.97, "Al1–H10": 1.92}, "bader_charge_e": -0.66, "bader_charges_e": {"Al1": 2.1, "C2": -0.72, "C6": -0.72, "I11": -0.68}, "work_function_eV": {"clean": 4.6, "with_it": 4.67}, "d_band_centre_of_the_bonded_atoms_when_clean_eV": -3.3, "largest_move_of_a_slab_atom_Å": 0.33, "wavenumbers_cm-1": "66i 6 22 39 51 96 105 109 121 129 151 198 539 579 593 605 655 678 710 837 1166 1178 1385 1386 1394 1399 1432 2917 2927 2991 2996 3006 3009", "structure_Å": "Al1 0.00 0.00 2.20; C2 -1.39 -0.94 3.22; H3 -2.40 -0.71 2.85; H4 -1.34 -0.68 4.29; H5 -1.26 -2.03 3.15; C6 1.77 0.45 2.93; H7 2.34 1.15 2.30; H8 1.66 0.91 3.93; H9 2.37 -0.47 3.05; H10 -1.20 0.77 0.92; I11 -0.53 3.32 2.38; Cu(s) -0.36 0.13 -0.31; Al(s) 1.23 -1.72 -0.02; Al(s) -1.54 2.50 0.06"}}, "doubts": ["Some of these results are doubtful; see the notes after them."], "notes_on_the_results": {"doubts": ["AlH(CH3)2I* is 0.22 eV higher in rev-vdW-DF2 in the lowest pose found with no bond past the usual limit."]}, "run_times": ["a search for a fragment's poses with the learned potential PET-MAD (83 atoms): 919 s on 16 vCPUs (Intel Xeon).", "a search for a step's saddles with the learned potential PET-MAD, 2 runs (83 atoms): 1,048 to 1,173 s each on 16 vCPUs (AMD EPYC, Intel Xeon).", "rev-vdW-DF2 search for a saddle and its ends in our DFT code, with the learned potential PET-MAD choosing the steps, 3 runs (83 atoms): 769 to 1,822 s each on 16 vCPUs (AMD EPYC, Intel Xeon).", "rev-vdW-DF2 relaxation of a slab in our DFT code (72 atoms): 53 s on 16 vCPUs (Intel Xeon).", "rev-vdW-DF2 single point on a slab in our DFT code, with a search for lower electronic states, 3 runs (72 to 83 atoms): 18 to 332 s each on 16 vCPUs (AMD EPYC, Intel Xeon).", "r²SCAN+rVV10 single point on a slab in our DFT code, with a search for lower electronic states, 2 runs (72 to 83 atoms): 305 to 322 s each on 16 vCPUs (Intel Xeon).", "optB88-vdW single point on a slab in our DFT code, with a search for lower electronic states, 2 runs (72 to 83 atoms): 32 to 77 s each on 16 vCPUs (Intel Xeon).", "RPBE single point on a slab in our DFT code, with a search for lower electronic states, 2 runs (72 to 83 atoms): 27 to 48 s each on 16 vCPUs (AMD EPYC, Intel Xeon).", "searches for saddles and their ends with a learned potential, and not DFT (83 atoms): 13 s on one shared H100.", "rev-vdW-DF2 force constants of an adsorbate by finite differences in our DFT code, 2 runs (83 atoms): 504 to 662 s each on 16 vCPUs (AMD EPYC, Intel Xeon)."]}